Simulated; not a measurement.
{"formula": "SrIr2Zn", "space_group": "R-3m", "property": "relaxed structure and formation energy", "method": {"name": "r²SCAN", "program": "dft", "known_error": "On alloys and other crystals with few anions or none in our tests, it missed measured formation enthalpies by 0.05 eV per atom and volumes by 1.5% on average. Its competing phases and elements may have used any of our builds. Put on one zero, their energies agreed within 0.13 meV per atom in nine of ten, but about one magnetic run in fifty ended in another state."}, "notes": ["A learned potential took the relaxation's first steps, and DFT finished it. No distortion of lower symmetry was looked for, except any that an order of spins or orbitals brings, so the crystal may be unstable against one.", "The values with spin–orbit coupling rest on a further run, with no atom moved and the spins started along c. All the others leave it out.", "The hull is built from a list of measured and predicted phases of these elements, in the same method. Most of those were relaxed by a learned potential and then loosely by DFT, which in a few left the potential's cell as it was.", "In our tests the cohesive energies of 22 transition metals missed by 0.4 eV per atom on average, and a compound carries its elements' errors in proportion.", "The states at the Fermi level are averaged over about 0.1 eV.", "The formation energy is relative to fcc Sr (ferromagnetic in r²SCAN, unlike the real metal; the moments lower that metal by about 8 meV per Sr atom), fcc Ir and hcp Zn.", "Our list of phases has no other structure of this formula, so none was compared."], "caution": "Some of these results are doubtful; see the notes after them.", "values": {"formation_energy_eV_per_atom": -0.315, "energy_above_hull_meV_per_atom": 66, "cohesive_energy_eV_per_atom": 4.69, "band_gap_eV": 0.0, "states_at_fermi_level_per_eV_per_atom": 0.73, "unenhanced_sommerfeld_coefficient_mJ_per_K2_per_mol_of_atoms": 1.71, "density_g_per_cm3": 9.79, "volume_Å3_per_atom": 22.79, "magnetic_order": "ferromagnetic", "kind_of_order_is_decided_in_this_method": false, "net_moment_μB_per_formula_unit": 0.19, "formation_energy_with_spin_orbit_eV_per_atom": -0.307, "band_gap_with_spin_orbit_eV": 0.0, "dimensions_of_bonding": 3, "is_polar": false, "nearest_neighbours_Å": {"Ir–Zn": 2.55, "Sr–Ir": 2.88}, "neighbours": {"Sr": "8 Ir (2 at 2.88 and 6 at 3.58 Å, the nearest two 180° apart) and 6 Zn at 3.71 Å", "Ir": "3 Zn at 2.55 Å, 3 Ir at 2.57 Å and 4 Sr (1 at 2.88 and 3 at 3.58 Å)", "Zn": "6 Ir at 2.55 Å and 6 Sr at 3.71 Å [distorted icosahedron]"}, "lowest_mixture_of_other_formulas": [{"formula": "SrIr2", "space_group": "P4_132", "share_of_atoms": 0.5, "formation_energy_eV_per_atom": -0.379, "structure_is_from": "our own calculations"}, {"formula": "SrIr2Zn3", "space_group": "P6/mmm", "share_of_atoms": 0.5, "formation_energy_eV_per_atom": -0.383, "structure_is_by_analogy": true}], "energy_above_that_mixture_meV_per_atom": 66}, "structure": {"cell": {"a": 4.414, "c": 16.207}, "sites": [["Sr", "3a", 0, 0, 0], ["Ir", "6c", 0, 0, 0.1778], ["Zn", "3b", 0, 0, 0.5]], "relaxed_in": "r²SCAN", "before_relaxation": {"source": "a calculated one from the Alexandria database", "space_group": "R-3m", "cell": {"a": 4.458, "c": 16.321}, "sites": [["Sr", "3a", 0, 0, 0], ["Ir", "6c", 0, 0, 0.1779], ["Zn", "3b", 0, 0, 0.5]]}}, "notes_on_the_results": {"notes": ["The magnetic order is undecided, since the lowest states are too close to rank with confidence. DFT often gives a metal weak moments that the real one lacks, so this one's may not be real.", "Its states at the Fermi level have no value with spin–orbit coupling, since the ground state and the further runs with it and without it don't all have the same net moment, which may or may not be the coupling's doing."]}, "run_times": {"relaxation_and_ground_state": ["The learned potential PET-MAD, first guess at the structure, which DFT may not use (4 atoms): 14 s on 4 vCPUs (AMD EPYC).", "r²SCAN single point, 9 runs: from 6 s (4 atoms, 432 k-points, light settings) to 20 s (4 atoms, 432 k-points, spin-polarised, light settings) on 4 vCPUs (AMD EPYC), summing to 82 s.", "r²SCAN single point, 2 runs (8 atoms, 256 k-points, spin-polarised, light settings): 9 s each on 16 vCPUs (AMD EPYC).", "r²SCAN relaxation (4 atoms, 500 k-points, 5 steps): 8 s on 4 vCPUs (Intel Xeon).", "r²SCAN relaxation, 2 runs (4 atoms, 2,560 k-points): 13 s (4 steps) and 27 s (spin-polarised, 5 steps) on 16 vCPUs (AMD EPYC).", "r²SCAN single point with band energies (4 atoms, 2,560 k-points, bands at 264 k-points, spin-polarised): 43 s on 16 vCPUs (AMD EPYC).", "r²SCAN single point with density of states (4 atoms, 1,568 k-points, spin-polarised): 13 s on 16 vCPUs (AMD EPYC).", "r²SCAN+SOC single point with density of states (4 atoms, 1,568 k-points): 28 s on 16 vCPUs (AMD EPYC).", "Together these used 45 vCPU-minutes."]}}